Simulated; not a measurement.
{"formula": "CdZn3Se4", "space_group": "P-43m", "property": "point defect", "of": {"defect": "Cr on Zn's site"}, "method": {"name": "HSE06 supercell at one k-point, with the atoms held where r²SCAN left them after a search in PBEsol, and corrected for its size", "program": "VASP 6.6.1, with our DFT code for the band gap and the permittivities, and pydefect 0.10.1 for the correction", "known_error": "Twelve levels of V to Ni in five semiconductors, none an oxide or halide, lay 0.2 eV too near the valence band on average and up to 0.75."}, "notes": ["VASP then ran HSE06 on five of the defect's structures and on the perfect cell, with the atoms held. Those are the states that were stable in r²SCAN or might become so, with any other spin that lay lowest in PBEsol but that neither of the two could hold, and the hybrid hasn't tested any other charge. The valence-band top is the perfect cell's highest level, moved by r²SCAN's step from its k-point to the true top, and the gap of 2.1 eV is HSE06's by our DFT code.", "Where Cr has a partly filled d or f shell, its levels are less sure, since its structures and spins come from semilocal functionals, and a hybrid too can misplace such a shell.", "Only the nearest neighbours are listed, so longer bonds may be left out.", "The remaining notes are on the crystal's structure and ground state.", "The gap in r²SCAN is typically 20 to 30% too narrow, by our tests."], "caution": "The crystal's structure or ground state is in some doubt; see the notes after the results.", "structure": {"cell": {"a": 5.783}, "sites": [["Cd", "1a", 0, 0, 0], ["Zn", "3c", 0, 0.5, 0.5], ["Se", "4e", 0.2615, 0.2615, 0.2615]], "relaxed_in": "r²SCAN", "starting_structure": "a calculated one from the Materials Project"}, "values": {"host_band_gap_eV": 2.1, "stable_charges": [1, 0], "transition_levels": [{"charges": "+1/0", "above_valence_band_eV": 0.44, "below_conduction_band_eV": 1.66}]}, "ground_state": {"method": "r²SCAN", "program": "our DFT code", "energy_above_hull_meV_per_atom": 14, "magnetic_order": "none"}, "notes_on_the_results": {"notes": ["Charges from +4 to −2 were calculated, in a supercell of 48 atoms whose images lie 10.0 Å apart. There, at one mean-value k-point, away from Γ, VASP relaxed 36 defect structures with PBEsol, and then, with r²SCAN, the best at each charge that the defect held. A relaxation stops, often at its first step in the second functional, once it is predicted to gain under 4 meV more in the first or 8 meV in the second, and that gain is counted. One that runs out of steps may have up to 50 meV left. The size correction (after Kumagai and Oba) uses a static permittivity of 9.7.", "As the Fermi level rises through the gap, the defect's charge goes from +1 to 0. (+1/0) lies 0.44 eV above the valence-band top and 1.66 eV below the conduction-band bottom. No negative state was found to be stable in the gap (though the crossing (0/−1) lies only 0.09 eV inside the conduction band).", "Counting from the valence-band top, the study from r²SCAN's energies, in the same gap, has (+1/0) at 0.72 eV; (0/−1) at 2.04 eV.", "At a charge of +1, with three unpaired electrons and 89% of the atoms' spin on one Cr, it has 4 Se at 2.44 Å, where Zn had 4 Se at 2.47 Å. At a charge of 0, with four unpaired electrons and 96% of the atoms' spin on one Cr, it has 4 Se at 2.53 Å, where Zn had 4 Se at 2.47 Å.", "In HSE06 some of the charge is in a band at a charge of +4, so that state is left out.", "The remaining notes are on the crystal's structure and ground state.", "Learned potentials relaxed some other structures of this formula and put them higher, and DFT didn't calculate them, so one may still be lower."]}, "run_times": {"this_property": ["Our DFT code, r²SCAN single point (8 atoms, 54 k-points): 6 s on 4 vCPUs (Intel Xeon).", "Our DFT code, HSE06 single point (8 atoms, 54 k-points): 16 s on 16 vCPUs (Intel Xeon).", "Our DFT code, r²SCAN single point with band energies (8 atoms, 5×5×5 k-mesh, bands at 4 k-points): 6 s on 4 vCPUs (Intel Xeon).", "Our DFT code, r²SCAN DFPT Γ-point phonons, permittivity and Born charges with their ground state (8 atoms, 5×5×5 k-mesh, 7×7×7 k-mesh for the density and further k-points of its own for the field's response): 54 s on 16 vCPUs (Intel Xeon).", "pydefect, finite-size charge corrections, 43 runs: 2 to 4 s each on 4 vCPUs (AMD EPYC), summing to 1.8 min.", "Its runs, timed or not, include those on the perfect crystal, and the semilocal search for the defect's structures."]}}